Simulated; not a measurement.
{"formula": "RaFe2Se4", "space_group": "I4/m", "property": "Bader charges", "method": {"name": "r²SCAN+rVV10, with Bader's analysis of the density", "program": "our DFT code", "known_error": "In our tests on over 100 crystals, our DFT code's and VASP's mean charges of an element differed by 0.01 e in the median, and by about 0.3 e at most, in perchlorates, where our DFT code's match a calculation with all the electrons."}, "notes": ["A Bader charge is not an oxidation state: in a salt it's usually smaller, and in an alloy it also counts how the atoms share the space.", "Our own script averages the atoms' charges, and gives any maximum of the density on a bond between two like atoms of a non-metal or metalloid to those atoms.", "The values leave out spin–orbit coupling.", "The remaining notes are on the crystal's structure and ground state.", "Nearly all the compounds of Ra from which the hull is built are copies of like elements' compounds, so a missing competing phase is likelier than usual.", "Without a U, the gap in r²SCAN+rVV10 of a compound with moments on an open d shell can be several times too narrow.", "r²SCAN+rVV10 can choose the wrong magnetic order, or give one to a crystal that really has none."], "structure": {"cell": {"a": 8.109, "c": 5.511}, "sites": [["Ra", "2a", 0, 0, 0], ["Fe", "4d", 0, 0.5, 0.25], ["Se", "8h", 0.2029, 0.383, 0]], "relaxed_in": "r²SCAN+rVV10", "starting_structure": "a calculated one, made by putting other elements into a structure from the Materials Project or the Crystallography Open Database, with its cell estimated from like compounds, by learned potentials and a fit to DFT's volumes"}, "values": {"mean_charges_e": {"Ra": 1.56, "Fe": 0.91, "Se": -0.85}, "mean_basin_volumes_Å3": {"Ra": 32.0, "Fe": 12.3, "Se": 31.1}}, "ground_state": {"method": "r²SCAN+rVV10", "program": "our DFT code", "energy_above_hull_meV_per_atom": 0, "magnetic_order": "antiferromagnetic"}, "run_times": {"this_property": ["Our DFT code, r²SCAN+rVV10 single point with Bader charges (7 atoms, 256 k-points, spin-polarised): 1.9 min on 4 vCPUs (Intel Xeon)."]}}